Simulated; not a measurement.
{"fragment": "SiH3OC(CH3)(CHC(CH3)(O))", "formula": "SiC5H10O2", "face": "CoSi(100)", "about": "Part of a network of reactions for the thermal atomic layer deposition of CoSi on itself. The slab was cut from the crystal at rev-vdW-DF2's lattice (a = 4.419 Å), and is 7.5 Å thick, with its lowest 50% of atoms held and Co and Si outermost. In rev-vdW-DF2 it had the lowest surface energy, by only 1 to 3%, of 29 endings of 6 low-index faces that aren't polar, each in its smallest cell, at chemical potentials midway between those of the film's equilibria with its two neighbouring solids. In rev-vdW-DF2's tests of this slab with Cl, CO and an adatom, a finer k-mesh than the energies' moved an energy of adsorption by up to 0.008 eV (0.5%), a wider cell (where the site was the same) by 0.005 eV (0.3%), and more held layers by 0.01 eV (0.7%), where the percentages are of those energies' mean size. The clean slab has no moment in rev-vdW-DF2, but r²SCAN+rVV10 has a magnetic state that is 20 meV an atom lower, which isn't used.", "method": "Plane-wave PAW DFT. rev-vdW-DF2 made the structures and vibrations, from starts that learned potentials proposed, and r²SCAN+rVV10, optB88-vdW and RPBE are single points on those structures. optB88-vdW is close kin to rev-vdW-DF2, so their agreement shows little, and RPBE has no dispersion, so it binds large fragments too weakly. A star marks what is adsorbed. Each fragment is alone in its cell on a clean face, where a film that grows is crowded and rough. Energies are electronic, with no zero-point energy unless they say so. The slab is Co48Si48, with its lowest 48 atoms held, in a cell of 1.17 nm² by 25 Å, with a dipole correction. Its k-mesh is 2×2 shifted for structures and 3×3 for energies, which are extrapolated from a Gaussian smearing of 0.2 eV. Each energy had a search for lower electronic states. rev-vdW-DF2's also tested for a magnet, and the other methods have spin only where it found one. Free molecules and solids were relaxed in rev-vdW-DF2 too, in cells and meshes of their own, and each method has one cutoff for them and the slab. Atoms count as bonded within 1.22 times the sum of their covalent radii plus 0.1 Å, and hollows of different stacking aren't told apart. Wavenumbers are with the slab held still, so by the reduced mass the stretch of a bond to one of its atoms is too low, by up to about half where that atom is much the lighter.", "search": "The learned potential PET-MAD relaxed 112 starts, which were made by bringing the free molecule down onto the face, and as that could put its centre on the slab, 72 more that were docked. It then tried 96 changes to the lowest. Another learned potential relaxed 144 more starts. DFT relaxed 5 of the proposed structures.", "known_errors": ["Against 9 binding energies of H, O and small molecules on Ru, Rh and Ir, derived from measurements, the mean absolute error was 0.33 eV (29% of the mean size) in rev-vdW-DF2, 0.49 (43%) in r²SCAN+rVV10, 0.33 (29%) in optB88-vdW and 0.29 (25%) in RPBE. In rev-vdW-DF2, all of them were too strong. RPBE's error is mostly that of NH₃ and two alkanes, which it binds too weakly or not at all. In rev-vdW-DF2, 7 differences between them of over 0.2 eV (0.61 on average) were 25% off, and 100% had the right sign. So rev-vdW-DF2 missed our pass mark (0.2 eV and 25%, with differences under 50% off and 85% right in sign). Trends between faces are barely tested. No measured case had a halogen, a precursor or a large ligand, or was on Mo or a compound.", "A random 75 early fragments were searched again, about three times as hard and from another seed. In rev-vdW-DF2 that found a state over 0.1 eV lower (3% of a mean formation energy) in 6 of them, by at most 0.8 eV. The larger ones among them had had about 50 to 65 starts on PET-MAD, where later ones have 112."], "first_starts_that_became_something_else_on_PET-MAD": {"SiH2OC(CH3)(CHC(CH3)(O))* + H*": 48}, "adsorption_energy_eV": {"reaction": "SiH3OC(CH3)(CHC(CH3)(O))(g) → SiH3OC(CH3)(CHC(CH3)(O))*", "rev-vdW-DF2": -2.9, "r²SCAN+rVV10": -3.3, "optB88-vdW": -2.84, "RPBE": -1.02, "range": "2.28 eV, 91% of their mean size (0.46 eV without RPBE)", "signs": "agree"}, "formation_energy_eV": {"reaction": "5 CH4(g) + 2 H2O(g) + SiH4(g) → SiH3OC(CH3)(CHC(CH3)(O))* + 9 H2(g)", "rev-vdW-DF2": 2.24, "r²SCAN+rVV10": 2.53, "optB88-vdW": 2.16, "RPBE": 5.18, "range": "3.02 eV, 100% of their mean size (0.37 eV without RPBE)", "signs": "agree"}, "desorption": {"about": "Whole, by detailed balance with an ideal gas, assuming that every collision sticks with no barrier, on 15 sites a nm². It may react sooner. The adsorbate's atoms vibrate harmonically on a rigid slab, with imaginary modes and those under 50 cm⁻¹ raised to that, which understates the entropy of what is loosely bound.", "°C": [200, 300, 400], "rev-vdW-DF2_zero_point_change_on_adsorbing_eV": -0.03, "free_energy_of_adsorption_at_10_Pa_eV": {"rev-vdW-DF2": [-1.38, -1.05, -0.73], "r²SCAN+rVV10": [-1.77, -1.45, -1.13], "optB88-vdW": [-1.31, -0.99, -0.67], "RPBE": [0.51, 0.83, 1.15]}, "log10_rate_constant_per_s": {"rev-vdW-DF2": [-10.8, -5.4, -1.7], "r²SCAN+rVV10": [-15.0, -8.9, -4.7], "optB88-vdW": [-10.1, -4.9, -1.2], "RPBE": [9.2, 11.1, 12.4], "range": [24.2, 20.0, 17.1], "range_without_RPBE": [4.9, 4.0, 3.5]}}, "in_rev-vdW-DF2": {"bonded": "C to 1 Co (×2); O to 1 Si; Si to 1 Co; H to 1 Co", "bonds_to_the_slab_Å": {"C5–Co(s)": [2.12], "O6–Si(s)": [1.71], "C7–Co(s)": [2.1], "Si15–Co(s)": [2.27], "H16–Co(s)": [1.51]}, "own_bonds_Å": {"C1–C5": 1.5, "C5–O6": 1.4, "C5–C7": 1.44, "C7–C9": 1.4, "C9–C10": 1.49, "C9–O14": 1.32, "O14–Si15": 1.75, "Si15–H16": 1.9, "Si15–H17": 1.5, "Si15–H18": 1.5}, "bader_charge_e": -0.85, "bader_charges_e": {"C1": 0.03, "C5": 0.38, "O6": -1.3, "C7": -0.1, "C9": 0.64, "C10": 0.01, "O14": -1.35, "Si15": 2.21}, "work_function_eV": {"clean": 4.79, "with_it": 4.35}, "d_band_centre_of_the_bonded_atoms_when_clean_eV": -1.05, "largest_move_of_a_slab_atom_Å": 0.23, "wavenumbers_cm-1": "53 95 113 135 147 170 190 208 224 244 286 304 326 333 373 405 462 495 522 558 613 644 699 790 805 847 853 906 943 963 984 996 1001 1097 1207 1264 1339 1344 1354 1394 1406 1408 1420 1485 1859 2103 2130 2851 2921 2945 2978 3023 3064 3066", "poses_and_their_eV_above_it_on_the_structures_mesh": [["C to 1 Co (×2); O to 1 Si; Si to 1 Co; H to 1 Co", 0.0], ["C to 1 Co (×2); O to 1 Si; Si to 1 Co; H to 1 Co", 0.03], ["C to 1 Co (×2); O to 1 Si; Si to 1 Co and 1 Si; H to 1 Co", 0.14], ["O to 1 Si; C to 1 Co (×2); Si to 2 Co and 2 Si; H to 1 Co (×2)", 0.46]], "structure_Å": "C1 0.00 0.00 2.57; H2 -0.68 0.85 2.70; H3 0.25 -0.42 3.55; H4 -0.52 -0.80 2.00; C5 1.29 0.37 1.88; O6 2.11 -0.76 1.73; C7 2.01 1.59 2.17; H8 3.10 1.49 2.24; C9 1.49 2.84 2.52; C10 2.41 3.94 2.94; H11 3.44 3.78 2.57; H12 2.06 4.92 2.59; H13 2.43 3.98 4.04; O14 0.19 3.03 2.69; Si15 -0.88 4.35 2.29; H16 -2.27 5.17 1.30; H17 -0.18 5.58 2.80; H18 -1.93 3.98 3.28; Co(s) 1.48 1.56 0.14; Si(s) 2.64 -0.75 0.11; Co(s) -1.53 4.58 0.13"}, "run_times": ["a search for a fragment's poses with the learned potential PET-MAD (114 atoms): 2,193 s on 16 vCPUs (AMD EPYC).", "relaxations with a learned potential, and not DFT (114 atoms): 42 s on one shared H100.", "rev-vdW-DF2 relaxation of a slab, 6 runs (96 to 114 atoms): 26 to 327 s each on 16 vCPUs (AMD EPYC).", "rev-vdW-DF2 single point on a slab, with a search for lower electronic states, 3 runs (96 to 114 atoms): 18 to 653 s each on 16 vCPUs (AMD EPYC).", "r²SCAN+rVV10 single point on a slab, with a search for lower electronic states, 2 runs (96 to 114 atoms): 173 to 195 s each on 16 vCPUs (AMD EPYC).", "optB88-vdW single point on a slab, with a search for lower electronic states, 2 runs (96 to 114 atoms): 42 to 79 s each on 16 vCPUs (AMD EPYC).", "RPBE single point on a slab, with a search for lower electronic states, 2 runs (96 to 114 atoms): 36 to 75 s each on 16 vCPUs (AMD EPYC).", "rev-vdW-DF2 force constants of an adsorbate by finite differences in the DFT code, 3 runs (114 atoms): 672 to 2,351 s each on 16 vCPUs (AMD EPYC, Intel Xeon)."]}